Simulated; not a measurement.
{"formula": "Ti2V2W3", "space_group": "R-3m", "property": "optical response and colour of a metal", "method": {"name": "r²SCAN", "program": "dft", "known_error": "In our tests on 21 metals, its reflectance near 633 nm missed the measured one by 4 percentage points in the median, but by 19 to 28 in copper, TiN and AuAl₂, and in an earlier test by 38 in VN."}, "notes": ["The spectrum is that of independent particles, without local fields or spin–orbit coupling. The free electrons' damping isn't calculated, but taken as 0.1 eV. The transitions between bands are smeared by 0.1 eV, and their lifetimes, which would smooth peaks and dips, are left out.", "A reflectance is a flat surface's at normal incidence, and the colour is that of its mirror reflection in daylight. They and ε are means over polarisations. The film is free-standing and has that mean ε, and the sunlight is AM1.5G. The sphere is far smaller than the wavelength, and a value for a range is a mean over photon energy.", "These are the figures of the magnetic order that is given, and can change much with that order. The plasma energy and colour can be far off if the moments are false.", "The lowest plasmon is taken as the first energy at which ε₁ rises through zero with an ε₂ under 2, or under 5 if that zero is sharp. The strongest peak of energy loss can lie far higher. Over 8 eV ε₁ often grazes zero, so the plasmon can be many eV wide, and another zero could have counted. Its energy hasn't been tested against measurement.", "The remaining notes are on the crystal's structure and ground state.", "r²SCAN can give a metal moments that are too large, or that the real one lacks, and can choose the wrong order."], "structure": {"cell": {"a": 4.418, "c": 19.139}, "sites": [["Ti", "6c", 0, 0, 0.4252], ["V", "6c", 0, 0, 0.2866], ["W", "3a", 0, 0, 0], ["W", "6c", 0, 0, 0.1451]], "relaxed_in": "r²SCAN", "starting_structure": "a calculated one from the Alexandria database"}, "values": {"unscreened_plasma_energy_of_free_electrons_eV": 4.63, "least_unscreened_plasma_energy_over_polarisations_eV": 4.53, "polarisation_of_plasmon_and_onset": "none, as they are those of the mean ε", "lowest_plasmon_eV": 10.44, "interband_onset_eV": null, "reflectance_percent": {"450 nm": 50, "550 nm": 51, "633 nm": 54, "650 nm": 55}, "permittivity_at_633_nm": {"ε1": 0.05, "ε2": 20}, "interband_ε2": {"0.5 eV": 89, "0.75 eV": 59, "1 eV": 43, "1.25 eV": 30, "1.5 eV": 25, "2 eV": 20, "3 eV": 19, "5 eV": 17}, "colour_CIELAB": {"L*": 77, "a*": 2, "b*": 2, "C*": 3}, "sunlight_absorbed_by_an_opaque_piece_percent": 39, "daylight_through_a_10_nm_film_percent": 23, "width_of_hyperbolic_range_eV": 0.0, "absorption_of_a_small_sphere_in_water_um2_per_um3": {"400 to 700 nm": 12, "700 to 1350 nm": 4.8}, "mean_interband_ε2_from_800_to_2500_nm": 46}, "ground_state": {"method": "r²SCAN", "program": "dft", "energy_above_hull_meV_per_atom": 22, "magnetic_order": "ferromagnetic"}, "notes_on_the_results": {"notes": ["The free electrons' plasma energy is 4.63 eV (4.7 across c and 4.5 along c). The mean ε₁ first rises through zero at 1.95 eV, but with an ε₂ of 20 that is too damped to count as a plasmon. The lowest zero that is sharp, or has little loss, is the plasmon at 10.44 eV.", "Up to 8 eV, the mean ε₂ of the transitions between bands has a local peak of 23 at 4.3 eV. It is already over 1 at 0.3 eV, the lowest energy that is looked at, so no onset is given. A clear window, in which it stays under 1 just above the plasmon, is looked for only where the plasmon lies under 5 eV.", "At 633 nm, by axis, ε is 1.0 + 21i across c and −1.9 + 19i along c.", "The absorption of a small sphere of it in water has no strong, clear peak between 0.5 and 5 eV, but rises to 28 μm² per μm³ by 5 eV. The sphere's plasmon needs ε₁ near −3.5 and a small ε₂.", "From 1.86 eV to 2.08 eV, ε₁ is negative for one polarisation and positive for another. But to count as hyperbolic it has to be larger in size than ε₂ in both, and no such range is 0.05 eV wide. Within that stretch it comes nearest at 2.00 eV, where ε is 1.4 + 21i across c and −1.2 + 19i along c."]}, "run_times": {"this_property": ["r²SCAN single point with independent-particle optics (7 atoms, 864 k-points, 118 bands, k·p interpolation between the k-points, spin-polarised): 2.8 min on 4 vCPUs (AMD EPYC)."]}}